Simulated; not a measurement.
{"formula": "Sr(OH)Br", "space_group": "C2/m", "property": "relaxed structure and formation energy", "method": {"name": "r²SCAN", "program": "dft", "known_error": "On oxides and halides in our tests, it missed measured formation enthalpies by 0.07 eV per atom and volumes by 1% on average. Its competing phases and elements may have used any of our builds. Put on one zero, their energies agreed within 0.13 meV per atom in nine of ten, but about one magnetic run in fifty ended in another state."}, "notes": ["A learned potential took the relaxation's first steps, and DFT finished it. No distortion of lower symmetry was looked for, except any that an order of spins or orbitals brings, so the crystal may be unstable against one.", "The hull is built from a list of measured and predicted phases of these elements, in the same method. Most of those were relaxed by a learned potential and then loosely by DFT, which in a few left the potential's cell as it was.", "The formation energy leaves out zero-point energy, which matters with so much hydrogen.", "The gap in r²SCAN is typically 20 to 30% too narrow, by our tests."], "values": {"formation_energy_eV_per_atom": -2.203, "energy_above_hull_meV_per_atom": 0, "cohesive_energy_eV_per_atom": 4.28, "band_gap_eV": 5.05, "gap_is_direct": true, "least_direct_gap_eV": 5.05, "density_g_per_cm3": 3.69, "volume_Å3_per_atom": 20.77, "magnetic_order": "none", "dimensions_of_bonding": 3, "is_polar": false, "nearest_neighbours_Å": {"O–H": 0.96, "Sr–O": 2.47, "H–Br": 2.94}, "neighbours": {"Sr": "3 O at 2.47 Å and 4 Br (1 at 3.17, 2 at 3.24 and 1 at 3.27 Å)", "O": "1 H at 0.96 Å and 3 Sr at 2.47 Å", "H": "1 O at 0.96 Å, facing 2 Br at 2.94 Å (O–H···Br 123°)", "Br": "2 H at 2.94 Å (bonded to other atoms) and 4 Sr (1 at 3.17, 2 at 3.24 and 1 at 3.27 Å)"}, "shortest_distances_of_other_pairs_Å": {"Sr–Sr": 3.83}, "lowest_mixture_of_other_formulas": [{"formula": "Sr(OH)2", "space_group": "Pnma", "share_of_atoms": 0.469, "formation_energy_eV_per_atom": -1.973, "structure_is_from": "the Materials Project"}, {"formula": "Sr4OBr6", "space_group": "P6_3mc", "share_of_atoms": 0.344, "formation_energy_eV_per_atom": -2.58, "structure_is_from": "the Materials Project"}, {"formula": "SrBr2·H2O", "space_group": "Pnma", "share_of_atoms": 0.188, "formation_energy_eV_per_atom": -1.769, "structure_is_from": "the Materials Project"}], "energy_above_that_mixture_meV_per_atom": -59}, "structure": {"cell": {"a": 11.072, "b": 4.3, "c": 7.292, "beta": 106.85}, "sites": [["Sr", "4i", 0.1999, 0, 0.2733], ["O", "4i", 0.3503, 0, 0.5986], ["H", "4i", 0.4402, 0, 0.618], ["Br", "4i", 0.1072, 0, 0.8191]], "relaxed_in": "r²SCAN", "before_relaxation": {"source": "a calculated one from the Materials Project", "space_group": "C2/m", "cell": {"a": 11.082, "b": 4.339, "c": 7.437, "beta": 106.79}, "sites": [["Sr", "4i", 0.1983, 0, 0.2762], ["O", "4i", 0.353, 0, 0.596], ["H", "4i", 0.444, 0, 0.619], ["Br", "4i", 0.1119, 0, 0.8266]]}}, "notes_on_the_results": {"notes": ["Through its 3 O and 4 Br, Sr shares edges with 7 Sr, and corners with 4 Sr.", "The formation energy is relative to fcc Sr (ferromagnetic in r²SCAN, unlike the real metal; the moments lower that metal by about 8 meV per Sr atom), O₂ molecules, H₂ molecules and solid Br₂.", "Another structure of this formula, one from OQMD in space group P6_3mc, lies 1 meV per atom above the crystal, which counts as a tie, and its volume is about 3% smaller.", "The relaxed crystal is itself among the listed phases, one from the Materials Project, and the Materials Project or the COD lists a sample in its space group.", "No moments survive from a start with parallel spins.", "The band gap is direct, at Γ. The valence bands are as high at a point near k = (0.13, 0, −0.24), to within 0.01 eV. Here k is in the reciprocal axes of the conventional cell."]}, "run_times": {"relaxation_and_ground_state": ["r²SCAN single point, 2 runs (8 atoms): 8 s (240 k-points) and 29 s (60 k-points, spin-polarised) on 4 vCPUs (Intel Xeon).", "r²SCAN relaxation (8 atoms, 60 k-points, 5 steps): 15 s on 4 vCPUs (Intel Xeon).", "r²SCAN single point with band energies, 2 runs (8 atoms, 72 k-points): 5 s (bands at 16 k-points) and 22 s (bands at 116 k-points) on 4 vCPUs (Intel Xeon).", "Together these used 5.3 vCPU-minutes."]}}